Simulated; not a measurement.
{"material": "amorphous Ir₃₉Ti₃₃Zr₂₈", "nominal_atomic_percent": {"Ir": 39.0, "Ti": 33.0, "Zr": 28.0}, "how_its_cells_were_made": "The learned potential PET-MAD-S 1.6 cooled 6 melts of about 100 atoms (starting temperature 2300 to 2700 K) at 18 to 21 K/ps, with its pressure corrected to DFT's, to 45% of their starting temperature, and then to 300 K in a few ps. VASP, in r²SCAN at one k-point, without spin, then relaxed each glass's atoms and volume at 0 K. So fast a quench leaves more disorder than a real glass has, and the composition may really crystallise or unmix.", "cell": "Number 2 of 6. One cell's values scatter about the glass's.", "atoms_in_the_cell": {"Ir": 40, "Ti": 34, "Zr": 29}, "structure": {"method": "A learned potential's quench, relaxed in r²SCAN by VASP.", "cubic_cell_side_angstrom": 12.225, "positions_angstrom": {"Ir": [[7.13, 12.19, 7.82], [10.82, 11.94, 1.73], [9.19, 2.94, 10.92], [3.5, 4.77, 4.48], [8.85, 6.13, 3.37], [2.05, 1.79, 1.21], [6.66, 9.28, 5.04], [7.48, 9.84, 0.69], [0.94, 3.56, 5.01], [10.11, 4.56, 8.84], [6.16, 0.17, 11.87], [0.08, 6.33, 8.38], [0.19, 5.46, 1.12], [5.06, 5.14, 11.65], [7.25, 8.09, 9.04], [4.0, 6.12, 7.08], [4.6, 9.02, 9.84], [7.76, 2.35, 5.44], [5.09, 2.13, 8.45], [6.26, 0.83, 3.68], [10.78, 10.06, 7.09], [3.34, 0.22, 6.76], [3.22, 12.19, 11.64], [1.74, 11.8, 4.7], [9.46, 10.67, 9.56], [1.19, 7.07, 10.88], [4.25, 3.44, 1.52], [11.9, 11.85, 9.3], [10.72, 7.1, 11.93], [7.56, 5.42, 8.13], [10.49, 2.21, 5.44], [1.37, 2.91, 10.86], [3.75, 8.73, 2.55], [11.18, 6.25, 5.11], [0.88, 3.52, 8.17], [6.26, 5.74, 4.15], [6.98, 5.56, 1.45], [2.48, 8.27, 6.15], [9.39, 2.29, 1.6], [11.82, 9.41, 2.76]], "Ti": [[4.65, 0.89, 1.69], [9.6, 4.79, 0.9], [7.96, 3.61, 3.21], [5.6, 1.03, 6.14], [3.54, 7.3, 11.37], [7.0, 10.52, 10.25], [4.38, 7.43, 4.73], [5.32, 6.62, 9.06], [7.48, 12.16, 1.77], [11.24, 4.26, 6.7], [8.7, 7.48, 1.12], [11.08, 7.12, 2.52], [1.83, 9.42, 4.08], [8.43, 2.97, 7.89], [7.79, 11.45, 5.1], [6.56, 8.28, 2.74], [8.95, 8.67, 10.84], [9.22, 10.17, 2.61], [6.13, 3.99, 9.72], [3.09, 1.58, 3.94], [9.26, 0.95, 3.65], [8.11, 9.8, 7.49], [1.78, 3.84, 2.6], [0.0, 8.14, 6.36], [11.28, 2.15, 9.59], [2.45, 7.81, 8.68], [8.77, 4.96, 5.66], [11.89, 4.97, 10.61], [6.89, 7.16, 6.33], [2.34, 4.77, 0.02], [5.36, 3.26, 3.71], [7.14, 1.42, 9.97], [1.63, 5.68, 6.56], [0.47, 0.28, 11.61]], "Zr": [[6.28, 7.64, 11.85], [4.67, 11.79, 9.25], [2.06, 1.1, 9.11], [11.78, 8.88, 9.36], [4.7, 10.2, 0.49], [0.39, 1.22, 6.63], [0.09, 1.37, 3.27], [11.26, 11.11, 4.77], [9.7, 0.34, 7.46], [9.71, 7.13, 7.81], [4.58, 10.91, 4.08], [2.91, 4.84, 9.36], [4.3, 6.08, 2.05], [10.98, 4.14, 3.43], [1.53, 8.11, 1.15], [1.58, 10.55, 7.37], [8.38, 5.67, 10.72], [11.8, 2.82, 0.55], [9.43, 0.3, 11.61], [1.4, 6.46, 3.81], [9.31, 8.39, 4.92], [4.2, 2.36, 11.19], [1.79, 11.35, 1.85], [6.96, 2.97, 0.41], [11.32, 9.85, 0.09], [5.9, 4.23, 6.51], [2.06, 10.1, 10.7], [4.94, 9.42, 7.22], [3.11, 2.99, 6.67]]}}, "density": {"method": "The volume that VASP's r²SCAN gave after the learned potential's quench.", "known_error": "Against 31 measured amorphous metals it was 3% high on average, and its root-mean-square error in a change was 9%.", "g_per_cm3": 10.9}, "resistivity": {"method": "Calculated by the Kubo–Greenwood formula, in r²SCAN without spin, by our plane-wave PAW DFT code, at 500 eV on a shifted 3×3×3 mesh. The formula's delta function is broadened to a half-width of 0.1 eV at 1/e of its height. The conductivity is averaged over the axes. The structure is VASP's relaxed one, with no thermal motion, so the temperature enters only by the Fermi function. Spin–orbit coupling, localisation beyond the cell, and a real sample's impurities, voids and surfaces are left out.", "known_error": "It narrowly missed our bar on 93 measured amorphous metals with under 40% of Mn, Fe and Co. It was about 10% low on average, and the root-mean-square error of the logarithm was 26% (32% among films), against 53% for one constant. By a split made afterwards, the 71 that are based on transition metals give 21% against 28%, with 83% of clearly different pairs in the right order, where our bar is 85%. All ten that measure over 300 µΩ cm came out at 0.4 to 0.7 of that. Only one of the 93 held nitrogen, and none was a boride or phosphide of an early transition metal.", "at_300_k_microohm_cm": 192.0, "at_other_broadenings_microohm_cm": {"0.05 eV": 186.0, "0.2 eV": 187.0, "0.4 eV": 177.0}, "notes_on_the_results": {"cautions": ["Among the checked alloys that were calculated at 100 to 200 µΩ cm, one constant did as well as this method (22%), so a small difference from another such alloy may not be real."]}}, "density_of_states": {"method": "Our sums over the same levels, in r²SCAN without spin, by our plane-wave PAW DFT code, each broadened by exp(−x²/s²) with s = 0.15 eV, and counting both spins.", "known_error": "It wasn't checked against measurements. A measured Sommerfeld coefficient is larger than the bare one, by the electrons' coupling to vibrations and spins.", "at_the_fermi_level_per_ev_and_atom": 0.86}, "run_times": ["r²SCAN ground state and Kubo–Greenwood sums in our DFT code (103 atoms): 392 s on 16 vCPUs (AMD EPYC)."]}